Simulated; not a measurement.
{"formula": "Cd4Te3Se", "space_group": "Pmm2", "property": "point defect", "of": {"defect": "Se on Cd's site", "site": ["Cd", "1a", 0, 0, 0]}, "method": {"name": "HSE06 supercell at one k-point, with the atoms held where r²SCAN+rVV10 left them after a search in PBEsol, and corrected for its size", "program": "VASP 6.6.1, with our DFT code for the band gap and the permittivities, and pydefect 0.10.1 for the correction", "known_error": "This sort of defect wasn't checked systematically, but donors' levels deeper than 0.1 eV were 0.3 eV from measured ones on average, and anion vacancies' 0.5 eV."}, "notes": ["Charges from +4 to −2 were calculated, in a supercell of 48 atoms whose images lie 11.1 Å apart. There, at one mean-value k-point, away from Γ, VASP relaxed 31 defect structures with PBEsol, and then, with r²SCAN+rVV10, the best at each charge that the defect held. A relaxation stops, often at its first step in the second functional, once it is predicted to gain under 4 meV more in the first or 8 meV in the second, and that gain is counted. One that runs out of steps may have up to 50 meV left. The size correction (after Kumagai and Oba) uses a static permittivity of 10.4 to 10.5 by axis. Of three sites it is on the one that is lowest at a charge of +4, by 0.24 and 0.42 eV in PBEsol. Its other charges were started only there, and on another site its levels may differ.", "Only the nearest neighbours are listed, so longer bonds may be left out.", "The remaining notes are on the crystal's structure and ground state.", "Without spin–orbit coupling, a narrow gap in r²SCAN+rVV10 of a compound of Sb, Te, Hg or Tl can be too wide as well as too narrow.", "With spin–orbit coupling a gap in r²SCAN+rVV10 is usually too narrow, so it needn't be nearer the real one than the gap without."], "caution": "Some of these results are doubtful; see the notes after them.", "structure": {"cell": {"a": 4.538, "b": 9.084, "c": 6.394}, "sites": [["Cd", "1a", 0, 0, 0], ["Cd", "1b", 0, 0.5, 0.0353], ["Cd", "2h", 0.5, 0.2618, 0.5], ["Te", "1c", 0.5, 0, 0.2603], ["Te", "2g", 0, 0.2581, 0.7595], ["Se", "1d", 0.5, 0.5, 0.2581]], "relaxed_in": "r²SCAN+rVV10", "starting_structure": "a calculated one from the Materials Project"}, "values": {"host_band_gap_eV": 1.39, "stable_charges": [2, 1, 0, -2], "further_charges_may_be_stable": true, "transition_levels": [{"charges": "+2/+1", "above_valence_band_eV": 0.03, "below_conduction_band_eV": 1.36}, {"charges": "+1/0", "above_valence_band_eV": 0.28, "below_conduction_band_eV": 1.12}, {"charges": "0/-2", "above_valence_band_eV": 1.35, "below_conduction_band_eV": 0.05}]}, "ground_state": {"method": "r²SCAN+rVV10", "program": "our DFT code", "energy_above_hull_meV_per_atom": 8, "magnetic_order": "none"}, "notes_on_the_results": {"notes": ["VASP then ran HSE06 on five of the defect's structures and on the perfect cell, with the atoms held. Those are the states that were stable in r²SCAN or might become so, and the hybrid hasn't tested any other charge. The valence-band top is the perfect cell's highest level, moved by r²SCAN's step from its k-point to the true top, and the gap of 1.4 eV is HSE06's by our DFT code. These values leave out spin–orbit coupling, which narrows the ground state's gap by 0.21 eV.", "As the Fermi level rises through the gap, the defect's charge goes from +2 to +1, then 0, then −2. (+2/+1) lies 0.03 eV above the valence-band top and 1.36 eV below the conduction-band bottom. (+1/0) lies 0.28 eV above the valence-band top and 1.12 eV below the conduction-band bottom. (0/−2) lies 1.35 eV above the valence-band top and 0.05 eV below the conduction-band bottom. It takes more than one electron at once, but there the charge −1 lies 0.08 eV higher, so near that a negative U isn't shown.", "Counting from the valence-band top, the study from r²SCAN+rVV10's energies, in the same gap, has (+1/0) at 0.26 eV; (0/−2) at 1.24 eV.", "At a charge of +2, it has 4 Te at 2.78 to 2.81 Å, where Cd had 4 Te at 2.81 Å. At a charge of +1, with one unpaired electron and 82% of the atoms' spin on one Te and one Se, it has 4 Te at 2.74 to 3.27 Å, where Cd had 4 Te at 2.81 Å, and lies 0.5 Å off the site. At a charge of 0, it has 3 Te at 2.74 to 2.78 Å, where Cd had 4 Te at 2.81 Å (of which 1 Te is now 3.58 Å away), and lies 1.0 Å off the site. At a charge of −2, it has 1 Cd at 2.63 Å and 2 Te at 2.64 to 2.97 Å, where Cd had 4 Te at 2.81 Å (of which 2 Te are now 3.74 to 3.88 Å away), and lies 1.9 Å off the site, and one Te atom has moved 1.2 Å away from the defect's site.", "That near the valence-band top, and at so high a charge, (+2/+1) may not lie in the gap at all, given the error of the correction for the cell's size. That near the conduction-band bottom, and at so high a charge, (0/−2) may not lie in the gap at all, given the error of the correction for the cell's size."]}, "run_times": {"this_property": ["Our DFT code, r²SCAN single point, 2 runs (8 atoms): 12 s (36 k-points) and 19 s (140 k-points) on 4 vCPUs.", "Our DFT code, r²SCAN single point with band energies, 3 runs (8 atoms): from 8 s (36 k-points, bands at 4 k-points) to 22 s (36 k-points, bands at 78 k-points) on 4 vCPUs, summing to 50 s.", "Our DFT code, HSE06 single point with band energies (8 atoms, 72 k-points, bands at 1 k-point): 98 s on 16 vCPUs (AMD EPYC).", "Our DFT code, r²SCAN DFPT Γ-point phonons, permittivity and Born charges with their ground state (8 atoms, 96 k-points, 350-point k-mesh for the density and further k-points of its own for the field's response): 18 min on 4 vCPUs (Intel Xeon 6975P-C).", "pydefect, finite-size charge corrections, 33 runs: 2 to 4 s each on 4 vCPUs (AMD EPYC), summing to 81 s.", "Its runs, timed or not, include those on the perfect crystal, and the semilocal search for the defect's structures."]}}